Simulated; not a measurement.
{"formula": "MnAl2", "space_group": "Cmcm", "property": "orbital make-up of the electronic states", "method": {"name": "r²SCAN, with Löwdin's projections of the states", "program": "our DFT code", "known_error": "In our tests on 61 crystals, our DFT code and VASP agreed within 0.05 eV on a centre and 1 point on a share nine times in ten, but another choice of orbitals often changes a share by 10 to 60% of itself, and typically moves a centre by 0.1 eV, or by 0.3 for an early metal's d and 0.7 for a metal's p."}, "notes": ["Our DFT code projects the states on free atoms' orbitals, made orthogonal by Löwdin's method, and our own script averages over energy, so counts and shares are approximate.", "A shell's centre is the mean energy of the middle 80% of its filled states, over all its element's atoms, and its marks are the means around their 10% and 90% points. Its count includes its share of the bonds, so a formally empty shell has one too.", "Energies are from the Fermi level, and states are counted down to −12 eV, or −17 for Al 3p. A shell may have gaps between its marks, so its centre is a mean and needn't be a level. Weight in a distant band can pull a mark far out, and the centre too.", "Densities of states are of both spins, and are converged to about 5%, except beside narrow peaks and in dips. Those at the Fermi level are averaged over about 0.1 eV, so beside a steep edge they take in its tail.", "The rest of the states lies in shells that aren't named, such as most elements' outer s, or in no orbital, as between the atoms. Most metals' empty p shells aren't projected on, so their neighbours' counts and shares take in part of that weight.", "The remaining notes are on the crystal's structure and ground state.", "r²SCAN can give a metal moments that are too large, or that the real one lacks, and can choose the wrong order."], "structure": {"cell": {"a": 3.745, "b": 12.027, "c": 3.76}, "sites": [["Mn", "4c", 0, 0.089, 0.25], ["Al", "4c", 0, 0.4238, 0.25], ["Al", "4c", 0, 0.7497, 0.25]], "relaxed_in": "r²SCAN", "starting_structure": "a calculated one from the Alexandria database"}, "values": {"filled_shells": {"Mn 3d": {"electrons_per_atom": 5.9, "centre_eV": -2.53, "lower_mark_eV": -4.3, "upper_mark_eV": -0.9}, "Al 3p": {"electrons_per_atom": 2.3, "centre_eV": -4.23, "lower_mark_eV": -8.5, "upper_mark_eV": -1.1}}, "states_at_the_fermi_level_per_eV_per_atom": 0.36, "mean_states_per_eV_per_atom_in_ranges_from_the_fermi_level": {"−1.5 to 0 eV": 0.47, "−0.3 to 0 eV": 0.29, "0 to 0.3 eV": 0.41, "0 to 1.5 eV": 0.5}, "shares_at_the_fermi_level_percent": {"Mn 3d": 56, "Al 3p": 27, "the rest": 16}, "states_at_the_fermi_level_per_eV_per_atom_of_its_element": {"Mn 3d": 0.62, "Al 3p": 0.15}}, "ground_state": {"method": "r²SCAN", "program": "our DFT code", "energy_above_hull_meV_per_atom": 0, "magnetic_order": "antiferromagnetic"}, "notes_on_the_results": {"notes": ["Within 1.5 eV of the Fermi level the density of states, per eV and atom and averaged over about 0.1 eV, is highest (0.79) at +1.45 eV. Within 1.5 eV of the Fermi level it is lowest (0.27) at −0.20 eV."]}, "run_times": {"this_property": ["Our DFT code, r²SCAN single point with density of states (12 atoms, 300 k-points, 1,944-point k-mesh for the density of states, spin-polarised): 25 s on 16 vCPUs (AMD EPYC)."]}}